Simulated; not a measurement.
{"material": "Ge/Si₀.₉₃₇₅Sn₀.₀₆₂₅ on Si(001)", "family": "junctions of silicon, germanium and tin", "design": {"substrate": "Si", "face": "001", "first": "Ge", "second": "Si0.9375Sn0.0625"}, "junction": "Ge/Si₀.₉₃₇₅Sn₀.₀₆₂₅ on Si(001)", "substrate": "Si", "face": "001", "method": "VASP. Each layer is strained to the substrate's lattice and relaxed in r²SCAN+rVV10. Its band edges are HSE06's, plus the shift that spin–orbit coupling gives the valence edge in r²SCAN. A superlattice of the two, relaxed in r²SCAN, lines them up. An alloy's conduction edge is the centre of its lowest unfolded valley. Its valence edge comes from the centre of its cell's three top levels, split again by the standard three-band formula, with its parents' calculated splitting under this strain and the cell's own strength of spin–orbit coupling.", "check_against_measurements": {"summary": "Against 19 measured junctions on (001), the barrier for holes missed by 0.10 eV on average, which passed narrowly. Most were measured by only one laboratory each, 17 have pure silicon as one side, and only three differ in tin, by up to 10%. The four barriers for electrons all join silicon to alloys with at most 35% germanium, so those in germanium-rich or tin alloys are unchecked, as are junctions of germanium with its tin alloys, the (110) face and the gaps.", "properties": {"barrier for holes": {"bar": "met", "least_change_taken_as_resolved": "0.2 eV"}, "barrier for electrons": {"bar": "missed, with only four measured junctions against the six needed, though those were 0.05 eV off on average", "least_change_taken_as_resolved": "0.2 eV"}}}, "limits": "The atoms are at rest and the interfaces abrupt. Each layer is taken as coherent and uniform, whether or not it could be grown so. This method's gaps are mostly too small, by up to about 0.3 eV in cubic III–V compounds, 0.5 in cubic II–VI ones and 0.9 in ZnO, so it can close a narrow gap that is really open. Against the centre of the top levels in cells of 256 atoms, in r²SCAN without spin–orbit coupling, an alloy's valence edge was mostly within 0.04 eV, but up to 0.12 too low in alloys of very unlike anions, whose highest, partly localised level lay up to 0.18 above it. The small cell also mixes the valleys, so the conduction edge can lie 0.3 eV above the cell's lowest level, and is then uncertain by about 0.1.", "definition": "A barrier is the step in energy that a carrier meets in passing from the first layer into the second, as the mean of the superlattice's two interfaces. For electrons it is the second layer's conduction edge less the first's, and for holes the first layer's valence edge less the second's.", "barriers_eV": {"HSE06": {"electrons": -0.417, "holes": 0.753}, "HSE06 with spin–orbit coupling": {"electrons": -0.417, "holes": 0.808}}, "alignment_as_calculated": "of type II, with electrons in the second layer and holes in the first, whose edges lie 0.04 eV apart (within the method's error of touching)", "first_layer": {"material": "Ge", "cell": "four atoms", "unstrained_a_by_Vegards_law_A": 5.65, "mean_strain_in_plane_percent": -3.86, "strain_along_growth_axis_percent": 2.84, "mean_tensile_stress_in_plane_GPa": -6.5, "mean_bond_lengths_A": {"Ge–Ge": 2.408}, "band_gap_eV": {"HSE06": 0.553, "HSE06 with spin–orbit coupling": 0.455}, "HSE06_valleys_above_conduction_edge_eV": {"Δ": [-0.0, -0.0, 0.68], "L": [0.13, 0.13, 0.13, 0.13], "X": [0.23, 0.23, 0.83], "Γ": [0.62]}, "r2SCAN_splitting_of_top_two_valence_bands_eV": 0.162, "structure_before_relaxing": {"cell_A": [[3.841, 0.0, 0.0], [0.0, 3.841, 0.0], [0.0, 0.0, 5.863]], "symbols": ["Ge", "Ge", "Ge", "Ge"], "positions_A": [[0.0, 0.0, 0.733], [1.92, 0.0, 2.199], [1.92, 1.92, 3.664], [0.0, 1.92, 5.13]]}, "structure_after_relaxing": {"cell_A": [[3.841, 0.0, 0.0], [0.0, 3.841, 0.0], [0.0, 0.0, 5.81]], "symbols": ["Ge", "Ge", "Ge", "Ge"], "positions_A": [[0.0, -0.0, 0.726], [1.92, 0.0, 2.179], [1.92, 1.92, 3.632], [-0.0, 1.92, 5.084]]}}, "second_layer": {"material": "Si0.9375Sn0.0625", "cell": "one special quasirandom structure of 32 atoms", "unstrained_a_by_Vegards_law_A": 5.5, "mean_strain_in_plane_percent": -1.24, "strain_along_growth_axis_percent": 0.89, "mean_tensile_stress_in_plane_GPa": -2.2, "mean_bond_lengths_A": {"Si–Si": 2.35, "Si–Sn": 2.513}, "band_gap_eV": {"HSE06": 0.889, "HSE06 with spin–orbit coupling": 0.846}, "HSE06_valleys_above_conduction_edge_eV": {"Δ": [0.0, 0.0, 0.15], "X": [0.14, 0.12, 0.23], "L": [1.04, 1.06, 1.06, 1.04], "Γ": [2.07]}, "splitting_of_top_two_valence_bands_from_its_parents_under_this_strain_eV": 0.062, "small_cells_own_highest_level_above_the_valence_edge_eV": 0.03, "structure_before_relaxing": {"cell_A": [[7.682, 0.0, 0.0], [0.0, 7.682, 0.0], [0.0, 0.0, 11.129]], "symbols": ["Si", "Si", "Si", "Si", "Si", "Si", "Si", "Si", "Si", "Si", "Si", "Si", "Si", "Si", "Si", "Si", "Si", "Si", "Si", "Si", "Si", "Sn", "Si", "Si", "Si", "Si", "Si", "Si", "Si", "Si", "Si", "Sn"], "positions_A": [[0.0, 0.0, 0.696], [1.92, 0.0, 2.087], [1.92, 1.92, 3.478], [0.0, 1.92, 4.869], [0.0, 0.0, 6.26], [1.92, 0.0, 7.651], [1.92, 1.92, 9.043], [0.0, 1.92, 10.434], [0.0, 3.841, 0.696], [1.92, 3.841, 2.087], [1.92, 5.762, 3.478], [0.0, 5.762, 4.869], [0.0, 3.841, 6.26], [1.92, 3.841, 7.651], [1.92, 5.762, 9.043], [0.0, 5.762, 10.434], [3.841, 0.0, 0.696], [5.762, 0.0, 2.087], [5.762, 1.92, 3.478], [3.841, 1.92, 4.869], [3.841, 0.0, 6.26], [5.762, 0.0, 7.651], [5.762, 1.92, 9.043], [3.841, 1.92, 10.434], [3.841, 3.841, 0.696], [5.762, 3.841, 2.087], [5.762, 5.762, 3.478], [3.841, 5.762, 4.869], [3.841, 3.841, 6.26], [5.762, 3.841, 7.651], [5.762, 5.762, 9.043], [3.841, 5.762, 10.434]]}, "structure_after_relaxing": {"cell_A": [[7.682, 0.0, 0.0], [0.0, 7.682, 0.0], [0.0, 0.0, 11.097]], "symbols": ["Si", "Si", "Si", "Si", "Si", "Si", "Si", "Si", "Si", "Si", "Si", "Si", "Si", "Si", "Si", "Si", "Si", "Si", "Si", "Si", "Si", "Sn", "Si", "Si", "Si", "Si", "Si", "Si", "Si", "Si", "Si", "Sn"], "positions_A": [[0.002, 0.002, 0.692], [1.902, 0.019, 2.108], [1.901, 1.94, 3.468], [0.016, 1.938, 4.826], [0.109, 0.015, 6.114], [1.897, 0.024, 7.591], [1.916, 1.925, 9.017], [0.019, 1.939, 10.433], [0.024, 3.839, 0.718], [1.903, 3.825, 2.11], [1.92, 5.743, 3.444], [0.017, 5.739, 4.826], [0.002, 3.817, 6.218], [1.902, 3.822, 7.6], [1.808, 5.765, 8.906], [0.031, 5.742, 10.426], [3.842, 0.115, 0.794], [5.782, 0.019, 2.108], [5.78, 1.921, 3.492], [3.822, 1.939, 4.828], [3.726, -0.001, 6.142], [5.775, 0.021, 7.607], [5.758, 2.033, 9.127], [3.817, 1.944, 10.442], [3.826, 3.732, 0.822], [5.784, 3.824, 2.11], [5.761, 5.762, 3.468], [3.822, 5.741, 4.828], [3.839, 3.839, 6.244], [5.781, 3.81, 7.608], [5.885, 5.638, 9.017], [3.82, 5.748, 10.427]]}}, "superlattice_before_relaxing": {"cell_A": [[7.682, 0.0, 0.0], [0.0, 7.682, 0.0], [0.0, 0.0, 34.078]], "symbols": ["Ge", "Ge", "Ge", "Ge", "Ge", "Ge", "Ge", "Ge", "Ge", "Ge", "Ge", "Ge", "Ge", "Ge", "Ge", "Ge", "Ge", "Ge", "Ge", "Ge", "Ge", "Ge", "Ge", "Ge", "Ge", "Ge", "Ge", "Ge", "Ge", "Ge", "Ge", "Ge", "Ge", "Ge", "Ge", "Ge", "Ge", "Ge", "Ge", "Ge", "Ge", "Ge", "Ge", "Ge", "Ge", "Ge", "Ge", "Ge", "Si", "Si", "Si", "Si", "Si", "Si", "Si", "Si", "Si", "Si", "Si", "Si", "Si", "Si", "Si", "Si", "Si", "Si", "Si", "Si", "Si", "Sn", "Si", "Si", "Si", "Si", "Si", "Si", "Si", "Si", "Si", "Sn", "Si", "Si", "Si", "Si", "Si", "Si", "Si", "Si", "Si", "Si", "Si", "Si", "Si", "Si", "Si", "Si"], "positions_A": [[0.0, 0.0, 0.726], [1.92, 0.0, 2.179], [1.92, 1.92, 3.632], [0.0, 1.92, 5.084], [0.0, 0.0, 6.537], [1.92, 0.0, 7.989], [1.92, 1.92, 9.442], [0.0, 1.92, 10.895], [0.0, 0.0, 12.347], [1.92, 0.0, 13.8], [1.92, 1.92, 15.252], [0.0, 1.92, 16.705], [0.0, 3.841, 0.726], [1.92, 3.841, 2.179], [1.92, 5.762, 3.632], [0.0, 5.762, 5.084], [0.0, 3.841, 6.537], [1.92, 3.841, 7.989], [1.92, 5.762, 9.442], [0.0, 5.762, 10.895], [0.0, 3.841, 12.347], [1.92, 3.841, 13.8], [1.92, 5.762, 15.252], [0.0, 5.762, 16.705], [3.841, 0.0, 0.726], [5.762, 0.0, 2.179], [5.762, 1.92, 3.632], [3.841, 1.92, 5.084], [3.841, 0.0, 6.537], [5.762, 0.0, 7.989], [5.762, 1.92, 9.442], [3.841, 1.92, 10.895], [3.841, 0.0, 12.347], [5.762, 0.0, 13.8], [5.762, 1.92, 15.252], [3.841, 1.92, 16.705], [3.841, 3.841, 0.726], [5.762, 3.841, 2.179], [5.762, 5.762, 3.632], [3.841, 5.762, 5.084], [3.841, 3.841, 6.537], [5.762, 3.841, 7.989], [5.762, 5.762, 9.442], [3.841, 5.762, 10.895], [3.841, 3.841, 12.347], [5.762, 3.841, 13.8], [5.762, 5.762, 15.252], [3.841, 5.762, 16.705], [0.002, 0.002, 18.123], [1.902, 0.019, 19.539], [1.901, 1.94, 20.899], [0.016, 1.938, 22.257], [0.109, 0.015, 23.545], [1.897, 0.024, 25.023], [1.916, 1.925, 26.448], [0.019, 1.939, 27.864], [0.024, 3.839, 18.149], [1.903, 3.825, 19.541], [1.92, 5.743, 20.875], [0.017, 5.739, 22.258], [0.002, 3.817, 23.649], [1.902, 3.822, 25.032], [1.808, 5.765, 26.337], [0.031, 5.742, 27.857], [3.842, 0.115, 18.226], [5.782, 0.019, 19.539], [5.78, 1.921, 20.924], [3.822, 1.939, 22.259], [3.726, 7.681, 23.573], [5.775, 0.021, 25.038], [5.758, 2.033, 26.559], [3.817, 1.944, 27.873], [3.826, 3.732, 18.254], [5.784, 3.824, 19.541], [5.761, 5.762, 20.899], [3.822, 5.741, 22.259], [3.839, 3.839, 23.676], [5.781, 3.81, 25.039], [5.885, 5.638, 26.448], [3.82, 5.748, 27.858], [0.002, 0.002, 29.22], [1.902, 0.019, 30.637], [1.901, 1.94, 31.997], [0.016, 1.938, 33.355], [0.024, 3.839, 29.247], [1.903, 3.825, 30.639], [1.92, 5.743, 31.972], [0.017, 5.739, 33.355], [3.842, 0.115, 29.323], [5.782, 0.019, 30.636], [5.78, 1.921, 32.021], [3.822, 1.939, 33.357], [3.826, 3.732, 29.351], [5.784, 3.824, 30.638], [5.761, 5.762, 31.997], [3.822, 5.741, 33.357]]}, "superlattice_after_relaxing": {"cell_A": [[7.682, 0.0, 0.0], [0.0, 7.682, 0.0], [0.0, 0.0, 34.078]], "symbols": ["Ge", "Ge", "Ge", "Ge", "Ge", "Ge", "Ge", "Ge", "Ge", "Ge", "Ge", "Ge", "Ge", "Ge", "Ge", "Ge", "Ge", "Ge", "Ge", "Ge", "Ge", "Ge", "Ge", "Ge", "Ge", "Ge", "Ge", "Ge", "Ge", "Ge", "Ge", "Ge", "Ge", "Ge", "Ge", "Ge", "Ge", "Ge", "Ge", "Ge", "Ge", "Ge", "Ge", "Ge", "Ge", "Ge", "Ge", "Ge", "Si", "Si", "Si", "Si", "Si", "Si", "Si", "Si", "Si", "Si", "Si", "Si", "Si", "Si", "Si", "Si", "Si", "Si", "Si", "Si", "Si", "Sn", "Si", "Si", "Si", "Si", "Si", "Si", "Si", "Si", "Si", "Sn", "Si", "Si", "Si", "Si", "Si", "Si", "Si", "Si", "Si", "Si", "Si", "Si", "Si", "Si", "Si", "Si"], "positions_A": [[-0.006, -0.014, 0.704], [1.927, -0.005, 2.148], [1.923, 1.922, 3.601], [0.001, 1.922, 5.065], [0.001, 0.001, 6.528], [1.92, 0.001, 7.992], [1.92, 1.921, 9.454], [0.001, 1.921, 10.915], [0.002, 0.0, 12.373], [1.919, 0.001, 13.839], [1.919, 1.919, 15.304], [-0.006, 1.914, 16.768], [-0.001, 3.857, 0.691], [1.928, 3.847, 2.144], [1.928, 5.761, 3.612], [0.002, 5.761, 5.068], [0.001, 3.841, 6.53], [1.92, 3.84, 7.993], [1.92, 5.761, 9.452], [0.001, 5.76, 10.915], [0.001, 3.84, 12.378], [1.919, 3.84, 13.842], [1.917, 5.763, 15.299], [-0.006, 5.766, 16.763], [3.849, -0.0, 0.679], [5.756, -0.006, 2.161], [5.76, 1.924, 3.606], [3.84, 1.922, 5.069], [3.841, 0.003, 6.533], [5.763, 0.001, 7.992], [5.762, 1.921, 9.455], [3.84, 1.921, 10.915], [3.838, 0.0, 12.374], [5.762, 0.001, 13.827], [5.762, 1.914, 15.293], [3.846, 1.914, 16.763], [3.844, 3.843, 0.666], [5.756, 3.847, 2.147], [5.755, 5.759, 3.618], [3.84, 5.761, 5.08], [3.841, 3.839, 6.535], [5.763, 3.84, 7.992], [5.762, 5.761, 9.454], [3.84, 5.761, 10.915], [3.84, 3.841, 12.379], [5.762, 3.84, 13.839], [5.764, 5.768, 15.288], [3.847, 5.767, 16.752], [-0.002, -0.003, 18.184], [1.926, -0.007, 19.535], [1.934, 1.952, 20.847], [0.021, 1.944, 22.196], [0.111, 0.03, 23.518], [1.891, 0.029, 25.012], [1.915, 1.926, 26.442], [0.024, 1.944, 27.861], [-0.015, 3.842, 18.161], [1.926, 3.846, 19.475], [1.921, 5.727, 20.872], [0.02, 5.734, 22.258], [0.003, 3.803, 23.63], [1.897, 3.818, 25.023], [1.805, 5.765, 26.324], [0.036, 5.738, 27.852], [3.842, -0.007, 18.172], [5.755, -0.007, 19.541], [5.746, 1.921, 20.895], [3.817, 1.943, 22.258], [3.721, 7.682, 23.569], [5.779, 0.026, 25.03], [5.759, 2.037, 26.56], [3.812, 1.95, 27.872], [3.854, 3.846, 18.149], [5.754, 3.846, 19.536], [5.758, 5.759, 20.919], [3.817, 5.735, 22.265], [3.838, 3.837, 23.678], [5.785, 3.805, 25.031], [5.888, 5.635, 26.442], [3.815, 5.744, 27.856], [0.005, 0.003, 29.205], [1.898, 0.025, 30.625], [1.889, 1.906, 32.039], [-0.005, 1.915, 33.406], [0.038, 3.839, 29.254], [1.897, 3.82, 30.69], [1.92, 5.778, 31.99], [-0.005, 5.769, 33.344], [3.841, 0.12, 29.315], [5.789, 0.025, 30.619], [5.797, 1.92, 32.013], [3.848, 1.915, 33.343], [3.811, 3.73, 29.367], [5.789, 3.821, 30.626], [5.765, 5.766, 31.967], [3.848, 5.769, 33.337]]}, "run_times": ["r²SCAN+rVV10 relaxation of a strained layer in VASP, 2 runs (4 to 32 atoms): 154 to 824 s each on 16 vCPUs (Intel Xeon).", "r²SCAN and HSE06 levels of a strained layer in VASP, 2 runs (4 to 32 atoms): 197 to 352 s each on 16 vCPUs (AMD EPYC, Intel Xeon).", "r²SCAN levels of a strained layer, without and with spin–orbit coupling, in VASP, 2 runs (4 to 32 atoms): 65 to 290 s each on 16 vCPUs (Intel Xeon).", "r²SCAN relaxation of the superlattice in VASP (96 atoms): 1,112 s on 60 vCPUs (AMD EPYC)."]}